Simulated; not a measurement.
{"subject": "Diffusion of one In adatom on Ir(111)", "series": ["Adatoms on Ir(111), in which the adatom changes", "In adatoms on metals' close-packed faces, in which the substrate's metal changes"], "substrate": "The cell has Ir₆₄ and one adatom, in 10.84 × 10.84 Å at 60°, and is 22.1 Å high. It was cut from the fcc crystal (a = 3.834 Å in r²SCAN+rVV10), with close-packed rows along x, and its lowest 32 atoms are held. The clean slab was relaxed in each semilocal method, also from one random shake, which found nothing lower by over 0.02 eV. No other reconstruction was tried, whatever the real face does.", "method": {"r²SCAN+rVV10": "Plane-wave PAW in the DFT code, with a cutoff of 570 eV (the middle of a smooth one), 3 × 3 k-points centred on Γ, Gaussian smearing of 0.15 eV extrapolated to zero, and a dipole correction. Sites and saddles were run without spin, unless a test of each found a lower magnetic state. Each site and saddle is converged to 0.03 eV/Å on DFT's own forces, and each saddle's DFT curvature along its path is negative or nearly zero, unless a doubt says otherwise. Forces had an SCF tolerance of 1e-6 eV an atom, which is looser than the default. Each energy had the default, and the program's search for lower electronic states.", "PBEsol": "Converged in the same way at its own lattice constant (-0.1%), with a cutoff of 420 eV. Its points began at r²SCAN+rVV10's, and it had no search of its own for other sites or paths.", "RPBE": "Converged in the same way at its own lattice constant (+1.4%), with a cutoff of 420 eV. Its points began at r²SCAN+rVV10's, and it had no search of its own for other sites or paths.", "search": "The learned potential PET-MAD-S v1.6.0 and then PET-OMAD-S v1.0.0, corrected to this case's 13 r²SCAN+rVV10 points, proposed the structures. From 6 unlike places it found 2 sites and traced 1 path between sites, and 4 exchanges with one surface atom, of which DFT followed the lowest if it came within about 0.6 eV of the hops. Every energy here is DFT's, but which sites a saddle joins, and the stability of each point in other directions, rest on that corrected potential. An exchange that DFT didn't follow can still end far below the adatom's lowest site.", "left_out": "The energies have no zero-point or thermal part, and no spin–orbit coupling. The cell is neutral, and the surface has no defects but those named."}, "known_errors": ["Against 87 measured barriers on flat faces, mostly of metals, r²SCAN+rVV10's median error is 26% (0.08 eV), more often too high than too low, which misses our mark of 20%. Between cases that share an adatom or a substrate and differ by over 0.1 eV, it has the right order in 169 of 186 pairs, with a mean error of 47% of the mean difference. The measurements have errors too, and those of different laboratories sometimes differ severalfold. On the 67 that all three have, the median errors are 25% in r²SCAN+rVV10, 26% in PBEsol and 19% in RPBE.", "Against 26 measured adsorption energies of metal atoms, nearly all on metals, r²SCAN+rVV10's median error is 26% (0.53 eV; always guessing the measured median gives 15%), and it binds too strongly in 21. That misses our mark of 10%.", "A harder search from other starts, begun on another potential, was made for 24 random cases of this sort. It changed none of 31 barriers by over 0.03 eV, and 2 more had a value in only one of the searches. Rearranged structures are only met by chance, and it met one over 0.1 eV below the usual search's lowest in 1 of those cases. In one its lowest site was 1.6 eV (20%) higher.", "In 15 random cases on flat metals, two more layers with a finer k-mesh and more vacuum changed barriers by a mean of 0.01 eV (2% of their mean size) and at most 0.03 eV, and adsorption energies by a mean of 0.04 eV (1% or less of their mean size) and at most 0.14 eV. In 1 case the larger cell gave no barrier. In one more the two cells' lowest sites were unlike structures, 2.8 eV apart.", "In 11 random cases on flat metals, a wider cell changed barriers by a mean of 0.01 eV (3% of their mean size) and at most 0.07 eV, and adsorption energies by a mean of 0.04 eV (1% of their mean size) and at most 0.11 eV. In one more the two cells' lowest sites were unlike structures, 1.1 eV apart."], "meanings": "An adsorption energy is from the clean slab and the free atom, and is negative where the atom binds. A barrier for hopping is the highest saddle on the lowest route that was found from the adatom's lowest site to a copy of it, less that site's energy. A structure counts as rearranged, and not as a site, if an atom of the slab has left its place, or if the adatom lies over 2 Å below where it would touch the slab from above (by covalent radii).", "energies_eV": {"barrier for hopping, in the easiest direction": {"r²SCAN+rVV10": 0.064, "PBEsol": 0.064, "RPBE": 0.03}, "adsorption energy": {"r²SCAN+rVV10": -3.669, "PBEsol": -3.594, "RPBE": -2.819}}, "agreement_between_methods": ["The barrier for hopping spans 0.034 eV among these 3 methods, or 65% of their mean size.", "The adsorption energy spans 0.850 eV among these 3 methods, or 25% of their mean size.", "They agree on the sign of each energy that more than one of them gives."], "rates_per_second": {"about": "At 25, 100, 250 and 400 °C, for crossing one copy of that saddle from the site that its barrier counts from, by transition-state theory with no tunnelling or recrossing. Every method takes r²SCAN+rVV10's prefactors, which treat the adatom alone, on a held slab, as a quantum harmonic oscillator. The prefactors haven't been checked against measurements, and an error of 0.1 eV in a barrier changes a rate 49-fold at 25 °C and 5.6-fold at 400 °C.", "hopping, in the easiest direction": {"prefactor": "1.1e12, 1.1e12, 1.1e12, 1.1e12 (from vibrations of 1.5, 1.5 and 3.5 THz at the site, and 1.9 and 3.5 THz across the saddle)", "note": "The barrier is under 3 kT from 25 °C in r²SCAN+rVV10, PBEsol and RPBE. The motion is then no longer by separate hops, and the rate is only a scale.", "r²SCAN+rVV10": "9.4e10, 1.6e11, 2.7e11, 3.8e11", "PBEsol": "9.4e10, 1.6e11, 2.7e11, 3.8e11", "RPBE": "3.5e11, 4.5e11, 5.8e11, 6.8e11", "fastest_over_slowest": "3.8, 2.9, 2.1, 1.8"}}, "routes_in_r²SCAN+rVV10": {"barrier for hopping, in the easiest direction": "Routes of this height span the whole plane. On the corrected potential one of them has 2 moves, of 1.5 and 1.6 Å, and advances by (-1.4, -2.4) Å."}, "sites_and_saddles_in_r²SCAN+rVV10": {"lowest site": {"place": "an hcp hollow (above an atom of the second layer)", "nearest_neighbours_A": "3 Ir at 2.78", "height_over_the_clean_slab's_outermost_atom_A": 2.29, "most_displaced_atom_of_the_slab": "Ir, by 0.06 Å", "adatom's_Bader_charge_e": 0.57, "adatom's_Hirshfeld_moment_muB": 0.0, "change_in_the_work_function_eV": -0.48, "atoms_around_the_adatom_A": "In 0.00 0.00 0.00; Ir -1.40 0.81 -2.26; Ir 0.00 -1.62 -2.26; Ir 1.40 0.81 -2.26; Ir -2.72 -1.57 -2.29; Ir 0.00 3.14 -2.29; Ir 2.72 -1.57 -2.28"}, "saddle of the hop": {"energy_over_the_lowest_site_eV": 0.064, "place": "a bridge", "nearest_neighbours_A": "2 Ir at 2.73", "height_over_the_clean_slab's_outermost_atom_A": 2.37, "most_displaced_atom_of_the_slab": "Ir, by 0.05 Å", "adatom's_Bader_charge_e": 0.56, "adatom's_Hirshfeld_moment_muB": 0.0, "change_in_the_work_function_eV": -0.49, "adatom's_rough_share_of_the_motion_along_the_path": 0.99, "atoms_around_the_adatom_A": "In 0.00 0.00 0.00; Ir 0.72 -1.20 -2.34; Ir -0.68 1.22 -2.34; Ir -2.01 -1.16 -2.35; Ir 2.07 1.20 -2.35; Ir -0.66 -3.52 -2.36; Ir -3.38 1.19 -2.36; Ir 0.70 3.54 -2.37; Ir 3.42 -1.16 -2.37"}, "other site 1": {"energy_over_the_lowest_site_eV": 0.012, "place": "an fcc hollow (above no atom of the second layer)", "nearest_neighbours_A": "3 Ir at 2.79", "height_over_the_clean_slab's_outermost_atom_A": 2.32, "most_displaced_atom_of_the_slab": "Ir, by 0.04 Å", "adatom's_Bader_charge_e": 0.56, "adatom's_Hirshfeld_moment_muB": 0.0, "change_in_the_work_function_eV": -0.46, "atoms_around_the_adatom_A": "In 0.00 0.00 0.00; Ir 0.00 1.59 -2.29; Ir 1.38 -0.80 -2.29; Ir -1.38 -0.80 -2.29; Ir 2.73 1.57 -2.32; Ir -2.73 1.57 -2.32; Ir 0.00 -3.15 -2.32"}}, "clean_surface": {"work_function_eV": {"r²SCAN+rVV10": 5.57, "PBEsol": 5.57, "RPBE": 5.31}, "top_layer's_d_band_centre_from_the_Fermi_level_eV": {"r²SCAN+rVV10": {"Ir": -2.32}}}, "free_atom": {"moment_muB": {"r²SCAN+rVV10": 1.0, "PBEsol": 1.0, "RPBE": 1.0}}, "run_times": ["r²SCAN+rVV10 relaxation of a bulk metal in the DFT code (1 atoms): 12 s on 8 vCPUs (AMD EPYC).", "r²SCAN+rVV10 relaxation of a clean slab (64 atoms): 551 s on 16 vCPUs (AMD EPYC).", "search for sites and paths on the learned potential PET-MAD-S v1.6.0 (65 atoms): 170 s on 8 vCPUs (AMD EPYC).", "r²SCAN+rVV10 single points that steer the search in the DFT code, 3 runs (65 atoms): 71 to 244 s each on 16 vCPUs (AMD EPYC, Intel Xeon, Intel Xeon 6975P-C).", "search for sites and paths on the learned potential PET-OMAD-S v1.0.0, corrected to the DFT points so far, 2 runs (65 atoms): 103 to 192 s each on 8 vCPUs (AMD EPYC).", "r²SCAN+rVV10 points that settle a minimum, and its search for lower states, in the DFT code, 2 runs (65 atoms): 757 to 876 s each on 16 vCPUs (AMD EPYC, Intel Xeon).", "r²SCAN+rVV10 points that settle a saddle, and its search for lower states, in the DFT code (65 atoms): 742 s on 16 vCPUs (AMD EPYC).", "r²SCAN+rVV10 single point of a clean slab, with the search for lower states, in the DFT code (64 atoms): 474 s on 16 vCPUs (AMD EPYC).", "r²SCAN+rVV10 states of a free atom in the DFT code (1 atoms): 224 s on 8 vCPUs (AMD EPYC).", "r²SCAN+rVV10 single points for the adatom's vibrations in the DFT code, 2 runs (65 atoms): 382 to 560 s each on 16 vCPUs (AMD EPYC, AMD EPYC 9755).", "PBEsol relaxation of a bulk metal in the DFT code (1 atoms): 8 s on 8 vCPUs (AMD EPYC).", "PBEsol relaxation of a clean slab, 2 runs (64 atoms): 17 to 185 s each on 16 vCPUs (AMD EPYC).", "PBEsol single point of a clean slab, with the search for lower states, in the DFT code (64 atoms): 175 s on 16 vCPUs (AMD EPYC).", "PBEsol states of a free atom in the DFT code (1 atoms): 49 s on 8 vCPUs (AMD EPYC).", "PBEsol points that settle a minimum, and its search for lower states, in the DFT code, 2 runs (65 atoms): 196 to 904 s each on 16 vCPUs (AMD EPYC, Intel Xeon).", "PBEsol points that settle a saddle, and its search for lower states, in the DFT code (65 atoms): 633 s on 16 vCPUs (Intel Xeon).", "RPBE relaxation of a bulk metal in the DFT code (1 atoms): 9 s on 8 vCPUs (AMD EPYC).", "RPBE relaxation of a clean slab, 2 runs (64 atoms): 16 to 190 s each on 16 vCPUs (AMD EPYC).", "RPBE single point of a clean slab, with the search for lower states, in the DFT code (64 atoms): 210 s on 16 vCPUs (AMD EPYC).", "RPBE states of a free atom in the DFT code (1 atoms): 86 s on 8 vCPUs (AMD EPYC).", "RPBE points that settle a minimum, and its search for lower states, in the DFT code, 2 runs (65 atoms): 179 to 287 s each on 16 vCPUs (AMD EPYC).", "RPBE points that settle a saddle, and its search for lower states, in the DFT code (65 atoms): 302 s on 16 vCPUs (AMD EPYC)."]}